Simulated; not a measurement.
{"formula": "RbMnCmWO6", "space_group": "P2_1", "property": "magnetic ordering temperature, exchange couplings and magnons", "method": {"name": "r²SCAN+U (U = 1.7 eV on Mn and 3 eV on W) fit to collinear orders' energies, with a classical Monte Carlo", "program": "The DFT code and UppASD 6.0.2", "known_error": "On oxides and fluorides with a U it was mostly too low, and came within a quarter of the measured ordering temperature for 7 of 9 in our first test but only 1 of 11 in a second, where it gave 0.1 to 2 times the measured one, and it was far too high for a ferromagnetic iodide."}, "notes": ["These values belong to the calculated collinear order, which may well not be the real one, and another order would have others.", "The couplings are from the energies of collinear orders, with the relaxed crystal held. 25 runs were made, in cells of up to 40 atoms. The k-meshes have 16 to 36 points.", "The Curie–Weiss temperature is much rougher than an ordering temperature, and can have the wrong sign where couplings compete.", "With a U the couplings and magnons may still be too strong. Classical spins order too low, which can hide that in the temperature.", "The remaining notes are on the crystal's structure and ground state.", "Nearly all the compounds of Cm from which the hull is built are copies of like elements' compounds, so a missing competing phase is likelier than usual.", "In our tests on oxides, the gap in r²SCAN with a U missed measured ones by 0.5 eV on average, and was about as often too wide as too narrow.", "r²SCAN+U can choose the wrong magnetic order, or give one to a crystal that really has none."], "caution": "The crystal's structure or ground state is in some doubt; see the notes after the results.", "structure": {"cell": {"a": 5.477, "b": 5.578, "c": 9.382, "beta": 92.25}, "sites": [["Rb", "2a", 0.2342, 0, 0.0104], ["Mn", "2a", 0.255, 0.5082, 0.7052], ["Cm", "2a", 0.2627, 0.0478, 0.4999], ["W", "2a", 0.2269, 0.499, 0.2683], ["O", "2a", 0.053, 0.186, 0.7382], ["O", "2a", 0.0544, 0.2065, 0.2595], ["O", "2a", 0.1534, 0.4679, 0.4912], ["O", "2a", 0.2935, 0.5101, 0.0834], ["O", "2a", 0.4396, 0.7636, 0.335], ["O", "2a", 0.4881, 0.7918, 0.6639]], "relaxed_in": "r²SCAN+U (U = 1.7 eV on Mn and 3 eV on W)", "starting_structure": "a guess, made by putting other elements into another crystal's structure, with its cell estimated from like compounds, by learned potentials and a fit to DFT's volumes"}, "values": {"curie_temperature_K": null}, "ground_state": {"method": "r²SCAN+U", "program": "dft", "energy_above_hull_meV_per_atom": 12, "magnetic_order": "ferrimagnetic", "kind_of_order_is_decided_in_this_method": false}, "notes_on_the_results": {"notes": ["Because of the f moments of Cm, none of the figures below is given as a value.", "They are fitted to E = −Σ J e·e over pairs of unit vectors, so a positive J favours parallel spins. There are 16 couplings, out to 6.7 Å, which take in those of longer bonds. Of the couplings, 7 are too small to tell from none, and taken as none. The fit has no separate term for 3 bonds within that reach, the shortest at 6.44 Å, so their couplings are either missing or taken in by others. The fit misses the energies by 0.29 meV per spin, where those energies span 27 meV per spin. With only 8 of the couplings it misses by 0.56, so the others may be standing in for something else, and the results are rough. The spins are Mn 5.0 and Cm 7.0 μB, by the orders' net moments. Spin–orbit coupling is left out, and the functional describes the f moments of Cm badly, so what follows may be far from the truth.", "The chief couplings in meV, each with the first atom's number of such neighbours and how their spins lie: Mn–Cm −9.4 (1 at 3.21 Å, opposed), −5.3 (1 at 3.34 Å, opposed), −7.8 (1 at 3.37 Å, opposed), −3.5 (1 at 3.58 Å, opposed); Cm–Cm −2.4 (2 at 3.81 Å, parallel), −1.4 (2 at 4.01 Å, parallel); Mn–Mn −0.8 (2 at 5.44 Å, parallel), −1.2 (2 at 5.48 Å, parallel), −0.37 (2 at 5.53 Å, parallel).", "All of one atom's couplings add up to: Mn +21.2, Cm +18.4 meV. In such a sum each counts as positive where it favours this order. In the model, parallel spins lie 26 meV per spin above this order, with the structure held.", "In the model this order is stable against every small turn, so no spiral, canting or other order lies lower.", "In a classical Monte Carlo (UppASD) it orders at 18 K, against 77 K in mean field. In one direction its order has next to no stiffness, since its layers or chains are hardly coupled or since couplings cancel, and a lone layer or chain of such spins never quite orders. So the Monte Carlo's figure is only an estimate: the temperature at which the order spreads across the finite sample that was simulated, or across one of its layers. Whether and where the real crystal orders would depend on its anisotropy and on quantum fluctuations, which are left out. The Curie–Weiss temperature is −121 K for these classical spins. In a ferrimagnet the Curie–Weiss temperature describes only the susceptibility far above the transition, and says little about the transition itself.", "Magnons, by UppASD's linear spin-wave theory without anisotropy: their band is 8.5 meV wide, and some spins twist almost freely, at least in one direction, so no stiffness is given for the long waves.", "With the same couplings, quantum spins that all had one S would have mean-field and Curie–Weiss temperatures (S + 1)/S times as large as these classical ones. But the model's moments differ in size, and if the real spins do too, no such factor holds.", "The remaining notes are on the crystal's structure and ground state.", "The magnetic order is undecided, since the lowest states are too close to rank with confidence."]}, "run_times": {"this_property": ["r²SCAN+U single point, 2 runs (20 atoms, 36 k-points, spin-polarised): 3.0 to 3.1 min each on 4 vCPUs (Intel Xeon).", "r²SCAN+U single point, 23 runs (spin-polarised): from 40 s (20 atoms, 36 k-points) to 3.4 min (40 atoms, 20 k-points) on 16 vCPUs (Intel Xeon), summing to 33 min.", "UppASD, classical Heisenberg Monte Carlo temperature scan with the model's ground state and spin waves (4 spins and 18 couplings per cell, supercells of some thousands of spins): 25 s on 16 vCPUs (AMD EPYC).", "Together these used 9.4 vCPU-hours."]}}